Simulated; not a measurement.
{"formula": "V6Ru5Ir", "space_group": "P2/m", "property": "Mössbauer parameters", "of": {"nucleus": "99Ru"}, "method": {"name": "r²SCAN", "program": "dft", "known_error": "In our tests its isomer shifts missed 11 measured ones by 0.06 mm/s on average, of a range of 1.9."}, "notes": ["The parameters are for atoms at rest. Velocities are for the γ ray of 89.4 keV. The coupling is eQVzz, for the excited level's tabulated quadrupole moment Q of +231 mb (Stone, IAEA, INDC(NDS)-0833, 2021). A site's number counts its element's sites in the structure's order.", "The hyperfine field rests on the calculated magnetic order, leaves out its orbital and dipolar parts, which can be as large, and isn't given as a value. In our tests on two oxides, with parallel spins, it was 0.9 and 2.9 times the measured one.", "The isomer shift is against Ru metal, from the density at the nucleus by a straight line that is fitted to the measured shifts of 11 sites. Four of those are complex ions, which we calculated in salts of our own choice. We haven't compared this nucleus's calculated couplings with measured ones.", "Spin–orbit coupling is left out, which can move the gradients at and beside Ir. In our tests it moved some heavy elements' by next to nothing, and Bi's in Bi₂Se₃ by over half.", "The gradients are those of the magnetic state, whose order, uneven filling of the orbitals or slight distortion can give a site a gradient or an asymmetry that the structure's symmetry forbids.", "The remaining notes are on the crystal's structure and ground state.", "r²SCAN can give a metal moments that are too large, or that the real one lacks, and can choose the wrong order."], "caution": "The crystal's structure or ground state is in some doubt; see the notes after the results.", "structure": {"cell": {"a": 4.346, "b": 5.769, "c": 6.645, "beta": 103.81}, "sites": [["V", "2i", 0, 0.2469, 0], ["V", "4o", 0.369, 0.2492, 0.646], ["Ru", "1d", 0.5, 0, 0], ["Ru", "2m", 0.1124, 0, 0.3138], ["Ru", "2n", 0.1116, 0.5, 0.3125], ["Ir", "1e", 0.5, 0.5, 0]], "relaxed_in": "r²SCAN", "starting_structure": "a calculated one from the Alexandria database"}, "values": {"sites": {"Ru1": {"isomer_shift_mm_per_s": 0.0, "quadrupole_coupling_mm_per_s": 0.18, "Vzz_1e21_V_per_m2": 2.28, "asymmetry": 0.4, "Vzz_axis": "at 34° to its shortest bond (to V)", "contact_hyperfine_field_T": null}, "Ru2": {"isomer_shift_mm_per_s": 0.12, "quadrupole_coupling_mm_per_s": -0.21, "Vzz_1e21_V_per_m2": -2.76, "asymmetry": 0.19, "Vzz_axis": "at 76° to its shortest bond (to V)", "contact_hyperfine_field_T": null}, "Ru3": {"isomer_shift_mm_per_s": 0.07, "quadrupole_coupling_mm_per_s": 0.19, "Vzz_1e21_V_per_m2": 2.45, "asymmetry": 0.8, "Vzz_axis": "at 41° to its shortest bond (to V)", "contact_hyperfine_field_T": null}}, "mean_isomer_shift_mm_per_s": 0.08}, "ground_state": {"method": "r²SCAN", "program": "dft", "energy_above_hull_meV_per_atom": 27, "magnetic_order": "antiferromagnetic"}, "notes_on_the_results": {"notes": ["At Ru1 the calculation gives a contact hyperfine field of zero.", "At Ru2 the calculation gives a contact hyperfine field of size 3.8 T.", "At Ru3 the calculation gives a contact hyperfine field of size 4.0 T.", "By Löwdin's projections, Ru1's d orbitals hold 7.35 electrons, and dxy + dx²−y² − (dxz + dyz)/2 − dz² is +0.06, with z along the axis of Vzz; Ru2's d orbitals hold 7.35 electrons, and dxy + dx²−y² − (dxz + dyz)/2 − dz² is −0.05, with z along the axis of Vzz; Ru3's d orbitals hold 7.37 electrons, and dxy + dx²−y² − (dxz + dyz)/2 − dz² is +0.01, with z along the axis of Vzz. These counts move charge from anions to cations, so they compare only between sites with like neighbours, and to about 0.03 electron. A positive imbalance makes Vzz more positive, but uneven p orbitals, which aren't counted, often outweigh it.", "The remaining notes are on the crystal's structure and ground state.", "The crystal's relaxation began in space group Cmmm with 12 atoms in the primitive cell, and didn't keep that symmetry.", "Against the structure on which the magnetic orders were first compared, the lowest one's relaxation strains the crystal by up to 4.7% and shifts atoms by up to 0.20 Å."]}, "run_times": {"this_property": ["r²SCAN single point with electric field gradients, 2 runs (24 atoms, spin-polarised): 2.9 min (294 k-points) and 5.1 min (576 k-points) on 16 vCPUs (Intel Xeon).", "r²SCAN single point (24 atoms, 294 k-points, spin-polarised): 3.7 min on 16 vCPUs (Intel Xeon).", "Together these used 3.1 vCPU-hours."]}}